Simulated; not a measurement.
{"formula": "CsAuPuS3", "space_group": "Cmcm", "property": "magnetic ordering temperature, exchange couplings and magnons", "method": {"name": "r²SCAN+rVV10 fit to collinear orders' energies, with a classical Monte Carlo", "program": "The DFT code and UppASD 6.0.2", "known_error": "Our tests had too few crystals with such spins to give its error."}, "notes": ["These values belong to the calculated collinear order, which may well not be the real one, and another order would have others.", "The couplings are from the energies of collinear orders, with the relaxed crystal held. 12 runs were made, in cells of up to 24 atoms. The k-meshes have 32 to 81 points.", "The Curie–Weiss temperature is much rougher than an ordering temperature, and can have the wrong sign where couplings compete.", "With the same couplings, quantum spins S would have mean-field and Curie–Weiss temperatures (S + 1)/S times as large as these classical ones.", "The remaining notes are on the crystal's structure and ground state.", "A partly filled 5f shell has several states in r²SCAN, and a calculation can end in one that is up to 0.1 eV per atom above the lowest, with another gap and another ranking of the magnetic orders.", "r²SCAN puts the filled 5f levels of plutonium too high and the empty ones too low, so the real gap may be much wider than r²SCAN's.", "The ground state leaves out spin–orbit coupling, which may narrow its gap.", "r²SCAN+rVV10 can choose the wrong magnetic order, or give one to a crystal that really has none."], "caution": "Some of these results are doubtful; see the notes after them.", "values": {"curie_temperature_K": null}, "structure": {"cell": {"a": 4.096, "b": 15.205, "c": 10.367}, "sites": [["Cs", "4c", 0, 0.2605, 0.25], ["Au", "4c", 0, 0.5553, 0.25], ["Pu", "4a", 0, 0, 0], ["S", "4c", 0, 0.9469, 0.25], ["S", "8f", 0, 0.3839, 0.5367]], "relaxed_in": "r²SCAN+rVV10", "starting_structure": "a calculated one from the Alexandria database"}, "ground_state": {"method": "r²SCAN+rVV10", "program": "dft", "energy_above_hull_meV_per_atom": 0, "magnetic_order": "ferromagnetic", "kind_of_order_is_decided_in_this_method": false}, "notes_on_the_results": {"notes": ["The fit is too poor for any of the figures below to be given as a value. Such a misfit comes from couplings of more than two spins, from orbitals that are filled differently in different orders, or from longer couplings than could be fitted.", "They are fitted to E = −Σ J e·e over pairs of unit vectors, so a positive J favours parallel spins. There are 4 couplings, out to 7.9 Å, which take in those of longer bonds. Of the couplings, 3 are too small to tell from none, and taken as none. The model lacks a coupling between spins two steps apart along a row of neighbours, at 8.2 Å, which no order in a merely doubled cell can show. The fit misses the energies by 32 meV per spin, where those energies span 110 meV per spin. The spins are Pu 4.0 μB, by the orders' net moments. Spin–orbit coupling is left out, and the functional describes the f moments of Pu badly, so what follows may be far from the truth.", "The chief couplings in meV, each with the first atom's number of such neighbours: Pu–Pu −22.2 (2 at 4.10 Å).", "All of one atom's couplings add up to: Pu −44.4 meV.", "Cooled in UppASD, the model ends in a spiral or canted state, 44 meV per spin below this order. In that state the Pu–Pu pairs at 4.10 Å that are parallel in this order have a mean cosine of −1.00. The gain is under twice what the fit misses its own energies by, so it doesn't show which state is really lower.", "In a classical Monte Carlo (UppASD) it is disordered even at a twenty-fifth of the 172 K of mean field, so no ordering temperature or magnons are given. Its couplings of over a twentieth of the strongest join the spins only into chains. The Curie–Weiss temperature is −172 K for these classical spins.", "The remaining notes are on the crystal's structure and ground state.", "The ground state's moments on plutonium are the spins alone, without the orbital moments that spin–orbit coupling brings. The real moments on plutonium, and their order, may be quite different, or they may vanish.", "The magnetic order is undecided, since the lowest states are too close to rank with confidence."]}, "run_times": {"this_property": ["r²SCAN+rVV10 single point, 12 runs (spin-polarised): from 45 s (12 atoms, 81 k-points) to 14 min (24 atoms, 36 k-points) on 16 vCPUs, summing to 40 min.", "UppASD, classical Heisenberg Monte Carlo temperature scan with the model's ground state (2 spins and 2 couplings per cell, supercells of some thousands of spins): 10 s on 16 vCPUs (Intel Xeon).", "Together these used 11 vCPU-hours."]}}